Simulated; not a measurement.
{"formula": "HgRh2Se4", "space_group": "Fd-3m", "property": "point defect", "of": {"defect": "N on Se's site"}, "method": {"name": "r²SCAN supercell at one k-point, searched from several starting structures in PBEsol, corrected for its size, and set against HSE06's band edges", "program": "VASP 6.6.1, with our DFT code for the band edges and the permittivity, and pydefect 0.10.1 for the correction", "known_error": "Twenty-four acceptors' levels were 0.26 eV from measured ones on average, and mostly too deep; formation energies were 0.5 eV off for Schottky and Frenkel pairs, nearly all in halides, and a like calculation of neutral oxygen vacancies was 0.8 eV off."}, "notes": ["This method has missed carriers that trap themselves on low-spin Co in its oxides, so it may miss one on Rh here, and a level near a band edge may in truth be deeper.", "N₂ is taken as no richer than at 1000 K and 1 bar, and all else is at 0 K."], "caution": "Some of these results are doubtful; see the notes after them.", "structure": {"origin_choice": 2, "cell": {"a": 10.717}, "sites": [["Hg", "8a", 0.125, 0.125, 0.125], ["Rh", "16d", 0.5, 0.5, 0.5], ["Se", "32e", 0.268, 0.268, 0.268]], "relaxed_in": "r²SCAN", "starting_structure": "a calculated one, made by putting other elements into a structure from the Materials Project or the Crystallography Open Database and relaxing it with the learned potential PET-OMat"}, "values": {"host_band_gap_eV": 0.95, "stable_charges": [1, 0, -1], "transition_levels": [{"charges": "+1/0", "above_valence_band_eV": 0.34, "below_conduction_band_eV": 0.61}, {"charges": "0/-1", "above_valence_band_eV": 0.41, "below_conduction_band_eV": 0.54}], "formation_energy_with_fermi_level_at_valence_band_top_eV": {"+1": 3.58, "0": 3.92, "-1": 4.33}, "formation_energy_with_fermi_level_in_mid_gap_eV": 3.85, "growth_for_these_energies": {"favours_the_defect": "most", "chemical_potentials_from_elements_at_0_K_eV": {"N": -1.03, "Se": -0.63}, "in_equilibrium_with": ["elemental Hg", "N₂ gas at 1000 K and 1 bar", "solid HgRh₄Se₈ (structure by analogy)", "solid RhHg₄ from OQMD"]}, "unpaired_electrons": {"+1": 0, "0": 1, "-1": 0}, "capture_of_a_carrier": {"charge_before": 0, "captures": "electron", "zero_phonon_line_eV": 0.54, "relaxation_energy_eV": 0.08, "mean_phonon_energy_meV": null, "huang_rhys_factor": null, "classical_barrier_to_nonradiative_capture_eV": null, "emission_peak_if_radiative_eV": 0.45, "emission_width_at_300_K_eV": 0.16}}, "ground_state": {"method": "r²SCAN", "program": "our DFT code", "energy_above_hull_meV_per_atom": 2, "magnetic_order": "none"}, "notes_on_the_results": {"notes": ["Charges from +1 to −1 were calculated, in a supercell of 56 atoms whose images lie 10.7 Å apart. There, at one mean-value k-point, away from Γ, VASP relaxed nine defect structures with PBEsol, and then, with r²SCAN, the best at each charge that the defect held. A relaxation stops, often at its first step in the second functional, once it is predicted to gain under 4 meV more in the first or 8 meV in the second, and that gain is counted. One that runs out of steps may have up to 50 meV left. The size correction (after Kumagai and Oba) uses a static permittivity of 19.0, from our DFT code's perturbation theory with r²SCAN. That functional gives this crystal a direct gap of only 0.50 eV, so the permittivity is a rough one, from a coarse k-mesh that avoids the points of high symmetry.", "Aligned by the mean electrostatic potential, HSE06's valence-band top lies 0.28 eV below r²SCAN's, and its conduction-band bottom 0.26 eV above r²SCAN's, whose gap is 0.40 eV with the supercell's settings. These values leave out spin–orbit coupling, which narrows the ground state's gap by 0.09 eV. Unless it is said below, a deep level stays put while those edges move, so its depth changes by that edge's shift.", "At a charge of −1, it has 1 Hg at 2.18 Å and 3 Rh at 2.19 Å, where Se had 3 Rh at 2.50 Å and 1 Hg at 2.65 Å, and lies 0.4 Å off the site, and one Hg atom has moved 0.9 Å towards the defect's site. At a charge of 0, with one unpaired electron, it has 3 Rh at 2.13 to 2.18 Å and 1 Hg at 2.24 Å, where Se had 3 Rh at 2.50 Å and 1 Hg at 2.65 Å, and lies 0.4 Å off the site, and one Hg atom has moved 0.8 Å towards the defect's site. At a charge of +1, it has 3 Rh at 2.01 Å, where Se had 3 Rh at 2.50 Å and 1 Hg at 2.65 Å (of which 1 Hg is now 3.69 Å away), and lies 0.6 Å off the site.", "These energies put the crystal 2 meV per atom above its competing phases of other formulas, which is within the functional's error, so it is taken as level with them, which narrows the chemical potentials' range or fixes them.", "At a charge of 0 the defect can capture an electron from the conduction-band bottom, which frees 0.54 eV. The atoms then move, by 2.4 amu^½ Å in mass-weighted distance, and give 0.08 eV to phonons, so the emission peaks at 0.45 eV. They relax too little within the cell for the phonons' energy to be told from noise, but by a classical estimate the band is 0.16 eV wide at half its height at 300 K. As it came, that energy is 42 meV, for a Huang–Rhys factor of 2.0, which is only for information. The two states' parabolas cross 0.61 eV up, which is the classical barrier to capture without light. Any error in HSE06's gap passes into these energies. With so little relaxation the barrier can't be told from noise either. In our tests in GaN, this method's emission peaks were 0.15 to 0.9 eV too low.", "The charge 0 is stable by only 0.04 eV, which is within this method's error, so it may not be stable at all. Only the nearest neighbours are listed, so longer bonds may be left out.", "The remaining notes are on the crystal's structure and ground state.", "In r²SCAN, a gap as narrow as this crystal's is often half the real one, or less."]}, "run_times": {"this_property": ["Our DFT code, r²SCAN single point (14 atoms, 3×3×3 k-mesh): 9 s on 4 vCPUs (Intel Xeon).", "Our DFT code, HSE06 single point with band energies (14 atoms, 4×4×4 k-mesh, bands at 2 k-points): 2.0 min on 16 vCPUs (Intel Xeon).", "Our DFT code, HSE06 single point (14 atoms, 4×4×4 k-mesh): 22 s on 16 vCPUs (AMD EPYC).", "Our DFT code, r²SCAN single point with band energies (14 atoms, 4×4×4 k-mesh, bands at 4 k-points): 17 s on 4 vCPUs (Intel Xeon).", "Our DFT code, r²SCAN DFPT permittivity and Born charges with their ground state (14 atoms, 3×3×3 k-mesh): 8.6 min on 4 vCPUs (Intel Xeon).", "Our DFT code, r²SCAN DFPT Γ-point phonons with their ground state (14 atoms, 3×3×3 k-mesh): 14 min on 16 vCPUs (Intel Xeon).", "pydefect, finite-size charge corrections, 10 runs: 2 s each on 4 vCPUs (Intel Xeon), summing to 20 s.", "Its runs, timed or not, include those on the perfect crystal, and any on an element, but not those behind its hull of competing phases."]}}